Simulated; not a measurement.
{"formula": "NaCl·2H2O", "space_group": "P2_1/c", "property": "infrared spectrum", "method": {"name": "r²SCAN+rVV10, from the harmonic vibrations at Γ and the Born charges, with the response to a field in r²SCAN", "program": "dft", "known_error": "In our tests of r²SCAN on 200 measured infrared and Raman lines of 41 crystals, half of the frequencies were within 1.6% and nine in ten within 7%, soft ones worst, but no intensity was compared with a measurement."}, "notes": ["By symmetry, the optical modes are 24Ag + 24Bg, seen in Raman spectra alone; and 23Au + 22Bu, seen in infrared spectra alone.", "Only a few kinds of bond are examined in naming a mode's motion, so it may also stretch others.", "The lines are at their harmonic, transverse frequencies. Stability away from Γ wasn't calculated. Intensities are areas, averaged over directions and for a mole of the formula as it's written. A relative one has the largest as 100, and is null where symmetry forbids the line. Brackets give the direction of the field that is absorbed. Only the main shares of the kinetic energy are given.", "Harmonic stretches of bonds to H lie several per cent above the real ones.", "The remaining notes are on the crystal's structure and ground state.", "The gap in r²SCAN+rVV10 is typically 20 to 30% too narrow, by our tests."], "caution": "Some of these results are doubtful; see the notes after them.", "values": {"infrared_active_lines": 45, "strongest_line_cm-1": 3597, "its_intensity_km_per_mol": 620, "total_intensity_km_per_mol": 4597, "highest_polar_longitudinal_frequency_cm-1": 3690, "lines": [{"frequency_cm-1": 59, "symmetry": "Ag", "relative_intensity": null, "raman_active": true, "kinetic_energy": "Cl 41%, O 36%, Na 20%"}, {"frequency_cm-1": 59, "symmetry": "Au (∥ b)", "relative_intensity": 0, "raman_active": false, "kinetic_energy": "Cl 39%, O 34%, Na 22%"}, {"frequency_cm-1": 77, "symmetry": "Bu (⊥ b)", "relative_intensity": 0, "raman_active": false, "kinetic_energy": "Cl 42%, O 37%, Na 18%"}, {"frequency_cm-1": 77, "symmetry": "Bg", "relative_intensity": null, "raman_active": true, "kinetic_energy": "Cl 77%, O 17%"}, {"frequency_cm-1": 86, "symmetry": "Ag", "relative_intensity": null, "raman_active": true, "kinetic_energy": "Cl 40%, Na 37%, O 21%"}, {"frequency_cm-1": 89, "symmetry": "Bg", "relative_intensity": null, "raman_active": true, "kinetic_energy": "Na 39%, O 29%, Cl 26%"}, {"frequency_cm-1": 89, "symmetry": "Ag", "relative_intensity": null, "raman_active": true, "kinetic_energy": "Cl 46%, O 28%, Na 21%"}, {"frequency_cm-1": 91, "symmetry": "Au (∥ b)", "relative_intensity": 0, "raman_active": false, "kinetic_energy": "Cl 67%, O 23%"}, {"frequency_cm-1": 114, "symmetry": "Au (∥ b)", "relative_intensity": 0, "raman_active": false, "kinetic_energy": "O 35%, Na 33%, Cl 27%"}, {"frequency_cm-1": 116, "symmetry": "Bg", "relative_intensity": null, "raman_active": true, "kinetic_energy": "Cl 46%, O 43%"}, {"frequency_cm-1": 117, "symmetry": "Ag", "relative_intensity": null, "raman_active": true, "kinetic_energy": "Cl 48%, O 33%"}, {"frequency_cm-1": 120, "symmetry": "Bu (⊥ b)", "relative_intensity": 2, "raman_active": false, "kinetic_energy": "Cl 40%, O 30%, Na 26%"}, {"frequency_cm-1": 129, "symmetry": "Bg", "relative_intensity": null, "raman_active": true, "kinetic_energy": "Na 36%, Cl 30%, O 30%"}, {"frequency_cm-1": 132, "symmetry": "Au (∥ b)", "relative_intensity": 2, "raman_active": false, "kinetic_energy": "O 39%, Na 29%, Cl 28%"}, {"frequency_cm-1": 136, "symmetry": "Bu (⊥ b)", "relative_intensity": 3, "raman_active": false, "kinetic_energy": "O 45%, Cl 27%, Na 23%"}, {"frequency_cm-1": 140, "symmetry": "Bg", "relative_intensity": null, "raman_active": true, "kinetic_energy": "O 52%, Cl 37%", "motion": "shifts H₂O groups"}, {"frequency_cm-1": 143, "symmetry": "Ag", "relative_intensity": null, "raman_active": true, "kinetic_energy": "O 41%, Cl 34%, Na 19%"}, {"frequency_cm-1": 146, "symmetry": "Au (∥ b)", "relative_intensity": 0, "raman_active": false, "kinetic_energy": "O 56%, Na 21%, Cl 18%", "motion": "shifts H₂O groups"}, {"frequency_cm-1": 152, "symmetry": "Ag", "relative_intensity": null, "raman_active": true, "kinetic_energy": "O 58%, Cl 29%", "motion": "shifts H₂O groups"}, {"frequency_cm-1": 153, "symmetry": "Bu (⊥ b)", "relative_intensity": 6, "raman_active": false, "kinetic_energy": "O 35%, Cl 32%, Na 28%"}, {"frequency_cm-1": 164, "symmetry": "Bg", "relative_intensity": null, "raman_active": true, "kinetic_energy": "Na 39%, O 33%, Cl 24%"}, {"frequency_cm-1": 167, "symmetry": "Ag", "relative_intensity": null, "raman_active": true, "kinetic_energy": "O 54%, Na 29%", "motion": "shifts H₂O groups"}, {"frequency_cm-1": 170, "symmetry": "Bg", "relative_intensity": null, "raman_active": true, "kinetic_energy": "O 70%", "motion": "shifts H₂O groups"}, {"frequency_cm-1": 180, "symmetry": "Bu (⊥ b)", "relative_intensity": 3, "raman_active": false, "kinetic_energy": "O 54%, Cl 34%", "motion": "shifts H₂O groups"}, {"frequency_cm-1": 187, "symmetry": "Au (∥ b)", "relative_intensity": 0, "raman_active": false, "kinetic_energy": "O 50%, Cl 36%", "motion": "shifts H₂O groups"}, {"frequency_cm-1": 189, "symmetry": "Ag", "relative_intensity": null, "raman_active": true, "kinetic_energy": "O 56%, Na 18%, Cl 17%", "motion": "shifts H₂O groups"}, {"frequency_cm-1": 195, "symmetry": "Bg", "relative_intensity": null, "raman_active": true, "kinetic_energy": "O 62%, Cl 20%", "motion": "shifts H₂O groups"}, {"frequency_cm-1": 203, "symmetry": "Bu (⊥ b)", "relative_intensity": 5, "raman_active": false, "kinetic_energy": "O 52%, Na 36%", "motion": "shifts H₂O groups"}, {"frequency_cm-1": 208, "symmetry": "Au (∥ b)", "relative_intensity": 4, "raman_active": false, "kinetic_energy": "O 52%, Na 25%, Cl 16%", "motion": "shifts H₂O groups"}, {"frequency_cm-1": 214, "symmetry": "Ag", "relative_intensity": null, "raman_active": true, "kinetic_energy": "Na 48%, O 38%"}, {"frequency_cm-1": 215, "symmetry": "Au (∥ b)", "relative_intensity": 6, "raman_active": false, "kinetic_energy": "Na 46%, O 42%"}, {"frequency_cm-1": 216, "symmetry": "Bg", "relative_intensity": null, "raman_active": true, "kinetic_energy": "Na 49%, O 38%"}, {"frequency_cm-1": 222, "symmetry": "Bu (⊥ b)", "relative_intensity": 1, "raman_active": false, "kinetic_energy": "O 52%, Cl 28%", "motion": "shifts H₂O groups"}, {"frequency_cm-1": 223, "symmetry": "Bg", "relative_intensity": null, "raman_active": true, "kinetic_energy": "O 51%, Na 36%"}, {"frequency_cm-1": 232, "symmetry": "Bu (⊥ b)", "relative_intensity": 4, "raman_active": false, "kinetic_energy": "O 64%, Na 21%", "motion": "shifts H₂O groups"}, {"frequency_cm-1": 234, "symmetry": "Ag", "relative_intensity": null, "raman_active": true, "kinetic_energy": "O 54%, Na 25%, Cl 16%", "motion": "shifts H₂O groups"}, {"frequency_cm-1": 234, "symmetry": "Au (∥ b)", "relative_intensity": 0, "raman_active": false, "kinetic_energy": "O 71%", "motion": "shifts H₂O groups"}, {"frequency_cm-1": 253, "symmetry": "Au (∥ b)", "relative_intensity": 0, "raman_active": false, "kinetic_energy": "O 52%, Na 35%", "motion": "shifts H₂O groups"}, {"frequency_cm-1": 253, "symmetry": "Bu (⊥ b)", "relative_intensity": 2, "raman_active": false, "kinetic_energy": "O 53%, Na 38%", "motion": "shifts H₂O groups"}, {"frequency_cm-1": 262, "symmetry": "Bg", "relative_intensity": null, "raman_active": true, "kinetic_energy": "O 67%, Na 20%", "motion": "shifts H₂O groups"}, {"frequency_cm-1": 264, "symmetry": "Ag", "relative_intensity": null, "raman_active": true, "kinetic_energy": "O 64%, Na 23%", "motion": "shifts H₂O groups"}, {"frequency_cm-1": 287, "symmetry": "Au (∥ b)", "relative_intensity": 0, "raman_active": false, "kinetic_energy": "Na 46%, O 46%"}, {"frequency_cm-1": 287, "symmetry": "Bu (⊥ b)", "relative_intensity": 0, "raman_active": false, "kinetic_energy": "O 46%, Na 43%"}, {"frequency_cm-1": 288, "symmetry": "Ag", "relative_intensity": null, "raman_active": true, "kinetic_energy": "O 55%, Na 36%", "motion": "shifts H₂O groups"}, {"frequency_cm-1": 294, "symmetry": "Bg", "relative_intensity": null, "raman_active": true, "kinetic_energy": "O 45%, Na 40%"}, {"frequency_cm-1": 420, "symmetry": "Bu (⊥ b)", "relative_intensity": 15, "raman_active": false, "kinetic_energy": "H 93%", "motion": "turns H₂O groups"}, {"frequency_cm-1": 428, "symmetry": "Ag", "relative_intensity": null, "raman_active": true, "kinetic_energy": "H 95%", "motion": "turns H₂O groups"}, {"frequency_cm-1": 440, "symmetry": "Au (∥ b)", "relative_intensity": 27, "raman_active": false, "kinetic_energy": "H 90%", "motion": "turns H₂O groups"}, {"frequency_cm-1": 454, "symmetry": "Bg", "relative_intensity": null, "raman_active": true, "kinetic_energy": "H 90%", "motion": "turns H₂O groups"}, {"frequency_cm-1": 454, "symmetry": "Ag", "relative_intensity": null, "raman_active": true, "kinetic_energy": "H 95%", "motion": "turns H₂O groups"}, {"frequency_cm-1": 477, "symmetry": "Bg", "relative_intensity": null, "raman_active": true, "kinetic_energy": "H 95%", "motion": "turns H₂O groups"}, {"frequency_cm-1": 494, "symmetry": "Bu (⊥ b)", "relative_intensity": 26, "raman_active": false, "kinetic_energy": "H 93%", "motion": "turns H₂O groups"}, {"frequency_cm-1": 514, "symmetry": "Au (∥ b)", "relative_intensity": 3, "raman_active": false, "kinetic_energy": "H 97%", "motion": "turns H₂O groups"}, {"frequency_cm-1": 521, "symmetry": "Ag", "relative_intensity": null, "raman_active": true, "kinetic_energy": "H 93%", "motion": "turns H₂O groups"}, {"frequency_cm-1": 539, "symmetry": "Bg", "relative_intensity": null, "raman_active": true, "kinetic_energy": "H 92%", "motion": "turns H₂O groups"}, {"frequency_cm-1": 539, "symmetry": "Bu (⊥ b)", "relative_intensity": 25, "raman_active": false, "kinetic_energy": "H 95%", "motion": "turns H₂O groups"}, {"frequency_cm-1": 542, "symmetry": "Au (∥ b)", "relative_intensity": 0, "raman_active": false, "kinetic_energy": "H 95%", "motion": "turns H₂O groups"}, {"frequency_cm-1": 574, "symmetry": "Ag", "relative_intensity": null, "raman_active": true, "kinetic_energy": "H 93%", "motion": "turns H₂O groups"}, {"frequency_cm-1": 579, "symmetry": "Bu (⊥ b)", "relative_intensity": 4, "raman_active": false, "kinetic_energy": "H 99%", "motion": "turns H₂O groups"}, {"frequency_cm-1": 589, "symmetry": "Ag", "relative_intensity": null, "raman_active": true, "kinetic_energy": "H 98%", "motion": "turns H₂O groups"}, {"frequency_cm-1": 595, "symmetry": "Bg", "relative_intensity": null, "raman_active": true, "kinetic_energy": "H 98%", "motion": "turns H₂O groups"}, {"frequency_cm-1": 602, "symmetry": "Au (∥ b)", "relative_intensity": 2, "raman_active": false, "kinetic_energy": "H 96%", "motion": "turns H₂O groups"}, {"frequency_cm-1": 602, "symmetry": "Bg", "relative_intensity": null, "raman_active": true, "kinetic_energy": "H 95%", "motion": "turns H₂O groups"}, {"frequency_cm-1": 638, "symmetry": "Au (∥ b)", "relative_intensity": 12, "raman_active": false, "kinetic_energy": "H 93%", "motion": "turns H₂O groups"}, {"frequency_cm-1": 639, "symmetry": "Bu (⊥ b)", "relative_intensity": 1, "raman_active": false, "kinetic_energy": "H 93%", "motion": "turns H₂O groups"}, {"frequency_cm-1": 660, "symmetry": "Ag", "relative_intensity": null, "raman_active": true, "kinetic_energy": "H 95%", "motion": "turns H₂O groups"}, {"frequency_cm-1": 677, "symmetry": "Bg", "relative_intensity": null, "raman_active": true, "kinetic_energy": "H 93%", "motion": "turns H₂O groups"}, {"frequency_cm-1": 677, "symmetry": "Au (∥ b)", "relative_intensity": 15, "raman_active": false, "kinetic_energy": "H 94%", "motion": "turns H₂O groups"}, {"frequency_cm-1": 697, "symmetry": "Bu (⊥ b)", "relative_intensity": 4, "raman_active": false, "kinetic_energy": "H 94%", "motion": "turns H₂O groups"}, {"frequency_cm-1": 1606, "symmetry": "Au (∥ b)", "relative_intensity": 0, "raman_active": false, "kinetic_energy": "H 93%", "motion": "bends H₂O groups"}, {"frequency_cm-1": 1606, "symmetry": "Bu (⊥ b)", "relative_intensity": 16, "raman_active": false, "kinetic_energy": "H 93%", "motion": "bends H₂O groups"}, {"frequency_cm-1": 1647, "symmetry": "Bu (⊥ b)", "relative_intensity": 11, "raman_active": false, "kinetic_energy": "H 93%", "motion": "bends H₂O groups"}, {"frequency_cm-1": 1649, "symmetry": "Au (∥ b)", "relative_intensity": 9, "raman_active": false, "kinetic_energy": "H 93%", "motion": "bends H₂O groups"}, {"frequency_cm-1": 1651, "symmetry": "Ag", "relative_intensity": null, "raman_active": true, "kinetic_energy": "H 93%", "motion": "bends H₂O groups"}, {"frequency_cm-1": 1655, "symmetry": "Bg", "relative_intensity": null, "raman_active": true, "kinetic_energy": "H 93%", "motion": "bends H₂O groups"}, {"frequency_cm-1": 1673, "symmetry": "Ag", "relative_intensity": null, "raman_active": true, "kinetic_energy": "H 94%", "motion": "bends H₂O groups"}, {"frequency_cm-1": 1675, "symmetry": "Bg", "relative_intensity": null, "raman_active": true, "kinetic_energy": "H 94%", "motion": "bends H₂O groups"}, {"frequency_cm-1": 3501, "symmetry": "Bu (⊥ b)", "relative_intensity": 95, "raman_active": false, "kinetic_energy": "H 96%", "motion": "stretches O–H symmetrically"}, {"frequency_cm-1": 3502, "symmetry": "Au (∥ b)", "relative_intensity": 2, "raman_active": false, "kinetic_energy": "H 96%", "motion": "stretches O–H symmetrically"}, {"frequency_cm-1": 3504, "symmetry": "Ag", "relative_intensity": null, "raman_active": true, "kinetic_energy": "H 95%", "motion": "stretches O–H"}, {"frequency_cm-1": 3506, "symmetry": "Bg", "relative_intensity": null, "raman_active": true, "kinetic_energy": "H 95%", "motion": "stretches O–H"}, {"frequency_cm-1": 3511, "symmetry": "Au (∥ b)", "relative_intensity": 83, "raman_active": false, "kinetic_energy": "H 95%", "motion": "stretches O–H"}, {"frequency_cm-1": 3525, "symmetry": "Bu (⊥ b)", "relative_intensity": 87, "raman_active": false, "kinetic_energy": "H 94%", "motion": "stretches O–H"}, {"frequency_cm-1": 3530, "symmetry": "Ag", "relative_intensity": null, "raman_active": true, "kinetic_energy": "H 95%", "motion": "stretches O–H"}, {"frequency_cm-1": 3532, "symmetry": "Bg", "relative_intensity": null, "raman_active": true, "kinetic_energy": "H 95%", "motion": "stretches O–H"}, {"frequency_cm-1": 3548, "symmetry": "Ag", "relative_intensity": null, "raman_active": true, "kinetic_energy": "H 93%", "motion": "stretches O–H antisymmetrically"}, {"frequency_cm-1": 3550, "symmetry": "Bg", "relative_intensity": null, "raman_active": true, "kinetic_energy": "H 93%", "motion": "stretches O–H"}, {"frequency_cm-1": 3580, "symmetry": "Au (∥ b)", "relative_intensity": 71, "raman_active": false, "kinetic_energy": "H 93%", "motion": "stretches O–H antisymmetrically"}, {"frequency_cm-1": 3597, "symmetry": "Bu (⊥ b)", "relative_intensity": 100, "raman_active": false, "kinetic_energy": "H 93%", "motion": "stretches O–H"}, {"frequency_cm-1": 3656, "symmetry": "Bg", "relative_intensity": null, "raman_active": true, "kinetic_energy": "H 94%", "motion": "stretches O–H"}, {"frequency_cm-1": 3657, "symmetry": "Ag", "relative_intensity": null, "raman_active": true, "kinetic_energy": "H 94%", "motion": "stretches O–H"}, {"frequency_cm-1": 3667, "symmetry": "Au (∥ b)", "relative_intensity": 16, "raman_active": false, "kinetic_energy": "H 94%", "motion": "stretches O–H"}, {"frequency_cm-1": 3673, "symmetry": "Bu (⊥ b)", "relative_intensity": 75, "raman_active": false, "kinetic_energy": "H 94%", "motion": "stretches O–H"}]}, "structure": {"cell": {"a": 6.281, "b": 10.021, "c": 6.423, "beta": 115.24}, "sites": [["Na", "4e", 0.0183, 0.1692, 0.4535], ["O", "4e", 0.2156, 0.6785, 0.8296], ["O", "4e", 0.2319, 0.0101, 0.7345], ["H", "4e", 0.2248, 0.5874, 0.7798], ["H", "4e", 0.2527, 0.0418, 0.8856], ["H", "4e", 0.3744, 0.6955, 0.9451], ["H", "4e", 0.386, 0.5212, 0.2536], ["Cl", "4e", 0.2904, 0.122, 0.2159]], "relaxed_in": "r²SCAN+rVV10", "starting_structure": "a measured one from the Crystallography Open Database"}, "ground_state": {"method": "r²SCAN+rVV10", "program": "dft", "energy_above_hull_meV_per_atom": 6, "magnetic_order": "none"}, "notes_on_the_results": {"notes": ["The second strongest line, at 3501 cm⁻¹, is 95% as strong as the strongest, so a small error could make them change places.", "The Born charges, as means over directions and each element's atoms, are 1.07 for Na, −1.00 for O, 0.51 for H and −1.11 for Cl. A line's dipole needn't follow from the mean Born charges, since their principal values run from −1.36 to −0.81 for O and from 0.24 to 1.00 for H."]}, "run_times": {"this_property": ["r²SCAN+rVV10 finite-difference Γ-point phonons with their ground state (32 atoms, 32 k-points): 4.5 min on 16 vCPUs (Intel Xeon).", "r²SCAN DFPT permittivity and Born charges with their ground state (32 atoms, 32 k-points, further k-points of its own for the field's response): 18 s on 16 vCPUs (AMD EPYC).", "Together these used 78 vCPU-minutes."]}}